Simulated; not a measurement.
{"formula": "CaZrSi2O7", "space_group": "C2", "property": "surface energy and band edges", "of": {"face": "(0 0 1)", "termination": "half a plane of O, with Si at 0.37 Å beneath it as cut"}, "method": {"name": "r²SCAN on a slab, with HSE06 for the band edges that are marked so", "program": "dft", "known_error": "In our tests on ten faces, ionisation energies were on average 0.4 eV off in HSE06 and 0.8 in r²SCAN, and up to 1.1 and 1.7 too low (MgO), and seven faces' affinities 0.3 and 0.4 eV off on average, and up to 0.9 and 1.2; the surface energy is untested."}, "notes": ["The cut parts groups that share a corner in the crystal, and leaves the bridging O on only one of them. Such a face may bond again in a way that wasn't found, and lie much lower.", "The band edges are the crystal's own, and leave out the face's states in the gap.", "The cut leaves half of one plane on each side, and a face that ends in a whole plane can have very different values.", "The slab is bare and stoichiometric. A learned potential (PET-OMat) chose its cut and starting positions, from which r²SCAN relaxed it, with its middle held. A reconstruction may have been missed.", "The remaining notes are on the crystal's structure and ground state.", "The gap in r²SCAN is typically 20 to 30% too narrow, by our tests."], "caution": "Some of these results are doubtful; see the notes after them.", "values": {"surface_energy_J_per_m2": 1.83, "ionisation_energy_eV": 10.42, "electron_affinity_eV": 5.06, "ionisation_energy_hse06_eV": 11.33, "electron_affinity_hse06_eV": 4.74, "gap_at_face_eV": 2.16, "filled_surface_states_above_valence_top_eV": 3.2, "tensile_surface_stress_averaged_over_directions_N_per_m": -1.1, "outer_atoms_move_out_from_slab_middle_A": {"O": 1.07}}, "structure": {"cell": {"a": 6.855, "b": 8.675, "c": 4.69, "beta": 101.52}, "sites": [["Ca", "2a", 0, 0, 0], ["Zr", "2a", 0, 0.6084, 0], ["Si", "4c", 0.2132, 0.2858, 0.4186], ["O", "2b", 0, 0.2338, 0.5], ["O", "4c", 0.1247, 0.7929, 0.2802], ["O", "4c", 0.1909, 0.4469, 0.2366], ["O", "4c", 0.235, 0.6464, 0.7872]], "relaxed_in": "r²SCAN", "starting_structure": "a measured one from the Crystallography Open Database", "slab": {"atoms": 110, "thickness_A": 23.0, "surface_cell": {"a": 6.86, "b": 8.68, "gamma": 90.0}}}, "ground_state": {"method": "r²SCAN", "program": "dft", "energy_above_hull_meV_per_atom": 9, "magnetic_order": "none"}, "notes_on_the_results": {"notes": ["Relaxing forms new Si–O bonds of 1.58 Å in place of severed ones.", "It moves O atoms by up to 2.3 Å, so the values are of a face that has rearranged, and may no longer end as it was cut.", "The face's states suggest that broken Si–O bonds are left dangling, and a face that rebonds can have a far lower energy and other band edges.", "The cut breaks 10.1 Si–O (1.61 to 1.65 Å) bonds per nm², besides 3.4 Ca–O (3.10 Å) contacts, for the two new faces together."]}, "run_times": {"this_property": ["The learned potential PET-OMat, first guess at the structure, which DFT may not use (11 atoms): 10 s on 4 vCPUs (AMD EPYC).", "The learned potential PET-OMat, screening and relaxations of candidate slabs, 6 runs (at most 128 atoms): from 1.8 min (1 face) to 14 min (14 faces) on 16 vCPUs, summing to 24 min.", "r²SCAN single point, 20 runs: from 10 s (66 atoms, 4 k-points, cell with vacuum) to 5.5 min (110 atoms, 40 k-points, cell with vacuum) on 16 vCPUs, summing to 24 min.", "r²SCAN single point, 3 runs: from 11 s (11 atoms, 90 k-points) to 26 s (22 atoms, 54 k-points) on 4 vCPUs (Intel Xeon), summing to 52 s.", "r²SCAN single point, 3 runs: from 14 s (11 atoms, 90 k-points) to 26 s (22 atoms, 60 k-points) on 4 vCPUs (Intel Xeon), summing to 55 s.", "r²SCAN relaxation in a fixed cell, 4 runs (6 k-points, cell with vacuum): from 34 s (66 atoms, 7 steps) to 2.5 min (110 atoms, 8 steps) on 16 vCPUs (Intel Xeon), summing to 5.8 min.", "r²SCAN single point with band energies, 2 runs (110 atoms, cell with vacuum): 2.9 min (9 k-points, bands at 16 k-points) and 5.0 min (6 k-points, bands at 17 k-points) on 16 vCPUs (Intel Xeon).", "r²SCAN single point with band energies, 2 runs (11 atoms, bands at 1 k-point): 10 s (36 k-points) and 11 s (54 k-points) on 4 vCPUs (Intel Xeon).", "HSE06 single point with band energies (11 atoms, 36 k-points, bands at 3 k-points): 7 s on 16 vCPUs (AMD EPYC).", "HSE06 single point (66 atoms, 4 k-points, cell with vacuum): 61 s on 16 vCPUs (AMD EPYC).", "Together these used 17 vCPU-hours.", "These runs were for 6 cuts of its faces together."]}}